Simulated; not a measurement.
{"formula": "Li2AgPtCl8", "space_group": "P-1", "property": "band gap", "method": {"name": "HSE06, without phonons or spin–orbit coupling", "program": "dft", "known_error": "We have no test on such magnets, and in our tests on 44 magnetic insulators of 3d metals HSE06 missed the measured gap by 0.7 eV on average."}, "notes": ["Whether the gap is direct is judged in the zone of the magnetic cell, which is twice as large as the crystal's primitive cell and folds its bands.", "HSE06 with spin–orbit coupling isn't set up here for magnets.", "Spin–orbit coupling, which is left out, may change this gap.", "The remaining notes are on the crystal's structure and ground state.", "r²SCAN can choose the wrong magnetic order, or give one to a crystal that really has none."], "values": {"band_gap_eV": 1.36, "gap_type": "indirect, but nearly direct", "least_direct_gap_eV": 1.38, "band_gap_with_spin_orbit_eV": null, "sizes_of_the_largest_moments_within_atomic_spheres_μB": {"Ag": 0.38, "Cl": 0.11}}, "structure": {"cell": {"a": 6.066, "b": 6.326, "c": 7.669, "alpha": 83.43, "beta": 81.71, "gamma": 77.76}, "sites": [["Li", "2i", 0.4326, 0.4456, 0.2537], ["Ag", "1a", 0, 0, 0], ["Pt", "1b", 0, 0, 0.5], ["Cl", "2i", 0.1802, 0.1373, 0.6969], ["Cl", "2i", 0.2256, 0.1449, 0.2632], ["Cl", "2i", 0.2707, 0.6752, 0.5105], ["Cl", "2i", 0.2936, 0.6759, 0.9988]], "relaxed_in": "r²SCAN", "starting_structure": "a calculated one from the Alexandria database"}, "ground_state": {"method": "r²SCAN", "program": "dft", "energy_above_hull_meV_per_atom": 56, "band_gap_eV": 0.4, "band_gap_with_spin_orbit_eV": 0.4, "magnetic_order": "antiferromagnetic"}, "notes_on_the_results": {"notes": ["The remaining notes are on the crystal's structure and ground state.", "Against the structure on which the magnetic orders were first compared, the lowest one's relaxation shifts atoms by up to 0.06 Å."]}, "run_times": {"this_property": ["HSE06 single point with band energies (24 atoms, 18 k-points, bands at 9 k-points, spin-polarised): 1.7 min on 32 vCPUs (Intel Xeon)."]}}